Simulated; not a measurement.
{"formula": "Hg3Se2Br2", "space_group": "C2/m", "property": "formation and cohesive energy", "units": {"formation energy": "eV per atom", "cohesive energy": "eV per atom"}, "notes": ["The measured volume is a single paper's, mostly at room temperature, and other papers' can differ from it by 1 or 2%.", "These energies are for 0 K, without zero-point motion, and without spin–orbit coupling unless their method names it.", "The starting structure is a measured one from the Crystallography Open Database, with 28 atoms in the primitive cell.", "A method without structure_from relaxed the crystal itself. Its time sums all of its runs on this crystal, with any search of magnetic orders. A method with structure_from starts from that ground state, whose runs its time leaves out, and so does one with relaxed_again_from, which then relaxes the crystal by its own method. Runs on elements and free atoms, which many crystals share, are mostly left out too. Machines differ, so like runs' times can differ severalfold. K-points are counted before symmetry."], "caution": "Some of these results are doubtful; see the notes after them.", "calculated": {"the local density approximation": [{"method": "LDA", "program": "our DFT code", "notes": ["Its PAW files were made for PBE, and in tests two programs' LDA formation energies typically differed by 0.01 eV per atom, and by 0.02 in oxides."], "values": {"formation energy": -0.327}, "volume_above_measured_percent": -5.7, "vCPU_hours": 0.51, "longest_run": "Our DFT code, LDA single point with band energies (28 atoms, 18 k-points, bands at 10 k-points): 85 s on 4 vCPUs (Intel Xeon)"}], "GGAs": [{"method": "AM05", "program": "VASP 6.6.1", "values": {"formation energy": -0.371}, "volume_above_measured_percent": 6.4}, {"method": "BLYP", "program": "our DFT code", "caution": "Some of these results are doubtful; see the notes after them.", "values": {"formation energy": -0.239}, "volume_above_measured_percent": 26.8, "vCPU_hours": 0.73, "longest_run": "Our DFT code, BLYP relaxation (28 atoms, 18 k-points, 13 steps): 67 s on 16 vCPUs (AMD EPYC)"}, {"method": "PBE", "program": "VASP 6.6.1", "values": {"formation energy": -0.372}, "volume_above_measured_percent": 11.9, "notes_on_the_results": {"notes": ["Its formation energy is from simple cubic Hg (space group Pm-3m, not its usual form), trigonal Se (space group P3_121) and solid Br₂ (space group Cmce)."]}}, {"method": "PBE", "program": "our DFT code", "values": {"formation energy": -0.371}, "volume_above_measured_percent": 11.7, "vCPU_hours": 0.52, "longest_run": "Our DFT code, PBE relaxation (28 atoms, 18 k-points, 12 steps): 31 s on 16 vCPUs (AMD EPYC)"}, {"method": "PBEsol", "program": "our DFT code", "values": {"formation energy": -0.355}, "volume_above_measured_percent": 0.2, "vCPU_hours": 0.5, "longest_run": "Our DFT code, PBEsol relaxation (28 atoms, 18 k-points, 10 steps): 38 s on 16 vCPUs (Intel Xeon)"}, {"method": "PBEsol", "program": "VASP 6.6.1", "values": {"formation energy": -0.352}, "volume_above_measured_percent": 0.2}, {"method": "revPBE", "program": "our DFT code", "caution": "Some of these results are doubtful; see the notes after them.", "values": {"formation energy": -0.289}, "volume_above_measured_percent": 31.6, "vCPU_hours": 0.72, "longest_run": "Our DFT code, revPBE relaxation (28 atoms, 18 k-points, 16 steps): 66 s on 16 vCPUs (AMD EPYC)"}, {"method": "RPBE", "program": "our DFT code", "caution": "Some of these results are doubtful; see the notes after them.", "values": {"formation energy": -0.265}, "volume_above_measured_percent": 38.0, "vCPU_hours": 0.88, "longest_run": "Our DFT code, RPBE relaxation (28 atoms, 18 k-points, 17 steps): 1.9 min on 16 vCPUs (AMD EPYC)"}], "GGAs with dispersion forces": [{"method": "BEEF-vdW", "program": "VASP 6.6.1", "values": {"formation energy": -0.281}, "volume_above_measured_percent": 14.3, "notes_on_the_results": {"notes": ["Its formation energy is from fcc Hg (space group Fm-3m, not its usual form; BEEF-vdW hardly binds mercury, so this is a much expanded insulator, and not the metal), trigonal Se (space group P3_121) and solid Br₂ (space group Cmce)."]}}, {"method": "optB86b-vdW", "program": "VASP 6.6.1", "values": {"formation energy": -0.329}, "volume_above_measured_percent": 1.4}, {"method": "optB88-vdW", "program": "VASP 6.6.1", "values": {"formation energy": -0.322}, "volume_above_measured_percent": 3.8}, {"method": "PBE+D3", "program": "our DFT code", "values": {"formation energy": -0.344}, "volume_above_measured_percent": 1.0, "vCPU_hours": 0.56, "longest_run": "Our DFT code, PBE+D3 relaxation (28 atoms, 18 k-points, 10 steps): 66 s on 16 vCPUs (Intel Xeon)"}, {"method": "rev-vdW-DF2", "program": "VASP 6.6.1", "values": {"formation energy": -0.329}, "volume_above_measured_percent": 2.2}, {"method": "revPBE+D3", "program": "our DFT code", "values": {"formation energy": -0.328}, "volume_above_measured_percent": -1.2, "vCPU_hours": 0.51, "longest_run": "Our DFT code, revPBE+D3 relaxation (28 atoms, 18 k-points, 9 steps): 36 s on 16 vCPUs (AMD EPYC)"}, {"method": "rVV10", "program": "VASP 6.6.1", "values": {"formation energy": -0.304}, "volume_above_measured_percent": 4.9}, {"method": "vdW-DF-cx", "program": "VASP 6.6.1", "values": {"formation energy": -0.327}, "volume_above_measured_percent": -0.4}, {"method": "vdW-DF2", "program": "VASP 6.6.1", "values": {"formation energy": -0.221}, "volume_above_measured_percent": 17.0}, {"method": "vdW-DF3-opt2", "program": "VASP 6.6.1", "values": {"formation energy": -0.325}, "volume_above_measured_percent": 1.1}], "meta-GGAs": [{"method": "LAK", "program": "VASP 6.6.1", "values": {"formation energy": -0.326}, "volume_above_measured_percent": 10.7}, {"method": "MS2", "program": "VASP 6.6.1", "values": {"formation energy": -0.357}, "volume_above_measured_percent": 3.9}, {"method": "OFR2", "program": "VASP 6.6.1", "notes": ["In our tests this functional took one or more elements, which it isn't run on, to energies that seem too low by over 0.1 eV per atom. A compound could do the same."], "values": {"formation energy": -0.397}, "volume_above_measured_percent": 0.3}, {"method": "revTPSS", "program": "VASP 6.6.1", "notes": ["In our tests this functional took one or more elements, which it isn't run on, to energies that seem too low by over 0.1 eV per atom. A compound could do the same."], "values": {"formation energy": -0.371}, "volume_above_measured_percent": 4.9}, {"method": "r²SCAN", "program": "our DFT code", "values": {"formation energy": -0.459, "cohesive energy": 1.76}, "volume_above_measured_percent": 5.0, "vCPU_hours": 0.89, "longest_run": "Our DFT code, r²SCAN single point with band energies (28 atoms, 18 k-points, bands at 51 k-points): 63 s on 16 vCPUs (Intel Xeon)"}, {"method": "r²SCAN", "program": "VASP 6.6.1", "values": {"formation energy": -0.459, "cohesive energy": 1.75}, "volume_above_measured_percent": 4.9}, {"method": "r²SCAN", "program": "ABINIT 10.8.3", "values": {"formation energy": -0.448}, "volume_above_measured_percent": 5.0}, {"method": "r²SCAN+D3", "program": "our DFT code", "values": {"formation energy": -0.449}, "volume_above_measured_percent": 1.2, "vCPU_hours": 0.43, "longest_run": "Our DFT code, r²SCAN+D3 single point with band energies (28 atoms, 18 k-points, bands at 51 k-points): 24 s on 16 vCPUs (AMD EPYC)"}, {"method": "r²SCAN+D4", "program": "our DFT code", "values": {"formation energy": -0.451}, "volume_above_measured_percent": 2.2, "vCPU_hours": 0.59, "longest_run": "Our DFT code, r²SCAN+D4 relaxation (28 atoms, 18 k-points, 8 steps): 43 s on 16 vCPUs (Intel Xeon)"}, {"method": "r²SCAN+rVV10", "program": "our DFT code", "values": {"formation energy": -0.441, "cohesive energy": 1.95}, "volume_above_measured_percent": 0.3, "vCPU_hours": 0.61, "longest_run": "Our DFT code, r²SCAN+rVV10 relaxation (28 atoms, 50 k-points, 2 steps): 48 s on 16 vCPUs (Intel Xeon)"}, {"method": "r²SCAN-L", "program": "VASP 6.6.1", "notes": ["In our tests this functional took one or more elements, which it isn't run on, to energies that seem too low by over 0.1 eV per atom. A compound could do the same."], "values": {"formation energy": -0.411}, "volume_above_measured_percent": 5.7}, {"method": "SCAN", "program": "VASP 6.6.1", "values": {"formation energy": -0.397}, "volume_above_measured_percent": 3.7}, {"method": "r²SCAN+rVV10, corrected for spin–orbit coupling", "program": "our DFT code", "structure_from": "r²SCAN+rVV10", "spin_orbit_shift_from": {"formation energy": "r²SCAN+rVV10+SOC in our DFT code"}, "values": {"formation energy": -0.441}, "vCPU_hours": 0.14, "longest_run": "Our DFT code, r²SCAN+rVV10+SOC single point with band energies (28 atoms, 9 k-points, bands at 10 k-points): 32 s on 16 vCPUs (AMD EPYC)"}, {"method": "r²SCAN, corrected for spin–orbit coupling", "program": "our DFT code", "structure_from": "r²SCAN", "spin_orbit_shift_from": {"formation energy": "r²SCAN+SOC in our DFT code"}, "values": {"formation energy": -0.461}, "vCPU_hours": 0.34, "longest_run": "Our DFT code, r²SCAN+SOC single point with band energies (28 atoms, 9 k-points, bands at 10 k-points): 76 s on 16 vCPUs (Intel Xeon)"}], "hybrid functionals": [{"method": "B3LYP", "program": "our DFT code", "caution": "Some of these results are doubtful; see the notes after them.", "values": {"formation energy": -0.372}, "volume_above_measured_percent": 19.8, "vCPU_hours": 3.8, "longest_run": "Our DFT code, B3LYP relaxation (28 atoms, 9 k-points, 14 steps): 3.6 min on 32 vCPUs (AMD EPYC)"}, {"method": "HSE06", "program": "our DFT code", "values": {"formation energy": -0.482}, "volume_above_measured_percent": 10.3, "vCPU_hours": 3.9, "longest_run": "Our DFT code, HSE06 relaxation (28 atoms, 9 k-points, 11 steps): 3.7 min on 32 vCPUs (Intel Xeon)"}, {"method": "HSE06", "program": "VASP 6.6.1", "values": {"formation energy": -0.5}, "volume_above_measured_percent": 10.0}, {"method": "HSE06+D3", "program": "our DFT code", "values": {"formation energy": -0.443}, "volume_above_measured_percent": -2.4, "vCPU_hours": 1.8, "longest_run": "Our DFT code, HSE06+D3 relaxation (28 atoms, 9 k-points, 7 steps): 86 s on 32 vCPUs (AMD EPYC)"}, {"method": "HSEsol", "program": "our DFT code", "values": {"formation energy": -0.47}, "volume_above_measured_percent": 0.9, "vCPU_hours": 19, "longest_run": "Our DFT code, HSEsol relaxation (28 atoms, 9 k-points, 9 steps): 28 min on 32 vCPUs (Intel Xeon)"}, {"method": "PBE0", "program": "our DFT code", "values": {"formation energy": -0.489}, "volume_above_measured_percent": 9.5, "vCPU_hours": 3.1, "longest_run": "Our DFT code, PBE0 relaxation (28 atoms, 9 k-points, 11 steps): 3.2 min on 32 vCPUs (AMD EPYC)"}, {"method": "r²SCAN0", "program": "our DFT code", "values": {"formation energy": -0.543}, "volume_above_measured_percent": 4.4, "vCPU_hours": 3.1, "longest_run": "Our DFT code, r²SCAN0 relaxation (28 atoms, 9 k-points, 5 steps): 2.4 min on 32 vCPUs (AMD EPYC)"}, {"method": "r²SCANh", "program": "our DFT code", "values": {"formation energy": -0.492}, "volume_above_measured_percent": 4.8, "vCPU_hours": 3.3, "longest_run": "Our DFT code, r²SCANh single point with band energies (28 atoms, 15 k-points, bands at 3 k-points): 2.9 min on 32 vCPUs (Intel Xeon)"}, {"method": "HSE06, corrected for spin–orbit coupling", "program": "our DFT code", "structure_from": "HSE06", "spin_orbit_shift_from": {"formation energy": "r²SCAN+SOC in our DFT code"}, "values": {"formation energy": -0.485}, "vCPU_hours": 1.7, "longest_run": "Our DFT code, HSE06+SOC single point with band energies (28 atoms, 6 k-points, bands at 1 k-point): 3.0 min on 32 vCPUs (AMD EPYC)"}]}, "notes_on_the_results": {"notes_on_several_methods": [{"methods": ["BLYP", "revPBE", "RPBE", "B3LYP"], "note": "Its relaxation moved far from the starting structure, so its bonding may differ from the real crystal's."}, {"methods": ["RPBE", "vdW-DF2", "LAK", "r²SCAN-L"], "note": "Its formation energy is from fcc Hg (space group Fm-3m, not its usual form), trigonal Se (space group P3_121) and solid Br₂ (space group Cmce)."}]}}